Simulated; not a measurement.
{"formula": "Nb2Pd9Te", "space_group": "P4/mmm", "property": "electric field gradients and quadrupole couplings", "method": {"name": "r²SCAN", "program": "our DFT code", "known_error": "In our tests on 74 crystals, 83 quadrupole couplings of various elements lay typically 10% from the measured ones, and within 25% four times in five, though small ones can be far off."}, "notes": ["The gradients are for atoms at rest. Vzz is the tensor's principal value of largest size. A coupling is the size of eQVzz/h, for the isotope's tabulated quadrupole moment Q (Stone, IAEA, INDC(NDS)-0833, 2021). A site's number counts its element's sites in the structure's order.", "Spin–orbit coupling is left out, which can move the gradients at and beside Te. In our tests it moved some heavy elements' by next to nothing, and Bi's in Bi₂Se₃ by over half."], "caution": "Some of these results are doubtful; see the notes after them.", "structure": {"cell": {"a": 3.957, "c": 12.232}, "sites": [["Nb", "2g", 0, 0, 0.3325], ["Pd", "1c", 0.5, 0.5, 0], ["Pd", "2e", 0, 0.5, 0.5], ["Pd", "2h", 0.5, 0.5, 0.3439], ["Pd", "4i", 0, 0.5, 0.1862], ["Te", "1a", 0, 0, 0]], "relaxed_in": "r²SCAN", "starting_structure": "a calculated one from the Alexandria database"}, "values": {"sites": {"Nb": {"Vzz_1e21_V_per_m2": 1.17, "asymmetry": 0.0, "Vzz_axis": "along c", "isotope": "93Nb", "quadrupole_coupling_size_MHz": 9.02, "highest_NQR_line_MHz": 1.5}, "Pd1": {"Vzz_1e21_V_per_m2": -6.65, "asymmetry": 0.0, "isotope": "105Pd", "quadrupole_coupling_size_MHz": 106, "highest_NQR_line_MHz": 31.8}, "Pd2": {"Vzz_1e21_V_per_m2": -7.6, "asymmetry": 0.08, "isotope": "105Pd", "quadrupole_coupling_size_MHz": 121, "highest_NQR_line_MHz": 36.3}, "Pd3": {"Vzz_1e21_V_per_m2": -8.18, "asymmetry": 0.0, "isotope": "105Pd", "quadrupole_coupling_size_MHz": 131, "highest_NQR_line_MHz": 39.2}, "Pd4": {"Vzz_1e21_V_per_m2": -9.98, "asymmetry": 0.46, "isotope": "105Pd", "quadrupole_coupling_size_MHz": 159, "highest_NQR_line_MHz": 46.0}, "Te": {"Vzz_1e21_V_per_m2": 2.53, "asymmetry": 0.0}}}, "ground_state": {"method": "r²SCAN", "program": "our DFT code", "energy_above_hull_meV_per_atom": 50, "magnetic_order": "none"}, "notes_on_the_results": {"notes": ["At Nb, a coarser mesh of k-points changes the gradient by 5%.", "By Löwdin's projections, Nb's d orbitals hold 4.01 electrons, and dxy + dx²−y² − (dxz + dyz)/2 − dz² is +0.05, with z along the axis of Vzz. These counts move charge from anions to cations, so they compare only between sites with like neighbours, and to about 0.03 electron. A positive imbalance makes Vzz more positive, but uneven p orbitals, which aren't counted, often outweigh it.", "The gradient at Pd1, Pd2, Pd3 and Pd4 is what is left of large parts that cancel. In our repeats of gradients over 0.3 × 10²¹ V/m² that passed our other checks, our DFT code's and VASP's sizes differed by over a quarter at 3 of 36 sites of Pd and 12 of 55 of Pt.", "At Pd1, Pd2, Pd3, Pd4 and Te, a coarser mesh of k-points may change the gradient by up to a quarter, or by 0.04 × 10²¹ V/m² where it is small."]}, "run_times": {"this_property": ["Our DFT code, r²SCAN single point with electric field gradients (12 atoms, 972 k-points): 8 s on 16 vCPUs (AMD EPYC).", "Our DFT code, r²SCAN single point with electric field gradients (12 atoms, 486 k-points): 37 s on 4 vCPUs (Intel Xeon).", "Our DFT code, r²SCAN single point (12 atoms, 486 k-points): 51 s on 4 vCPUs (Intel Xeon).", "Together these used 8.0 vCPU-minutes."]}}